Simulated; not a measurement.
{"formula": "Gd2AgHg", "space_group": "Fm-3m", "property": "relaxed structure and formation energy", "method": {"name": "r²SCAN", "program": "our DFT code", "known_error": "On alloys and other crystals with few anions or none in our tests, it missed measured formation enthalpies by 0.05 eV per atom and volumes by 1.5% on average. Its competing phases and elements may have used any of our builds. Put on one zero, their energies agreed within 0.13 meV per atom in nine of ten, but about one magnetic run in fifty ended in another state."}, "notes": ["A learned potential took the relaxation's first steps, and DFT finished it. No distortion of lower symmetry was looked for, except any that an order of spins or orbitals brings, so the crystal may be unstable against one.", "The values with spin–orbit coupling rest on a further run, with no atom moved and the spins started along c. All the others leave it out. In our tests on six compounds, our DFT code and VASP differed by 0.01 eV per atom on average in the coupling's effect on the formation energy.", "The hull is built from a list of measured and predicted phases of these elements, in the same method. Most of those were relaxed by a learned potential and then loosely by DFT, which in a few left the potential's cell as it was.", "In our tests the cohesive energies of 22 transition metals missed by 0.4 eV per atom on average, and a compound carries its elements' errors in proportion.", "The states at the Fermi level are averaged over about 0.1 eV.", "Our list of phases has no other structure of this formula, so none was compared.", "The relaxed crystal is itself among the listed phases, one from the Materials Project.", "r²SCAN can choose the wrong magnetic order in a metal."], "caution": "Some of these results are doubtful; see the notes after them.", "structure": {"cell": {"a": 7.399}, "sites": [["Gd", "8c", 0.25, 0.25, 0.25], ["Ag", "4a", 0, 0, 0], ["Hg", "4b", 0.5, 0.5, 0.5]], "relaxed_in": "r²SCAN", "before_relaxation": {"source": "a calculated one from the Materials Project", "space_group": "Fm-3m", "cell": {"a": 7.386}, "sites": [["Gd", "8c", 0.25, 0.25, 0.25], ["Ag", "4a", 0, 0, 0], ["Hg", "4b", 0.5, 0.5, 0.5]]}}, "values": {"formation_energy_eV_per_atom": -0.394, "energy_above_hull_meV_per_atom": 12, "cohesive_energy_eV_per_atom": 3.24, "band_gap_eV": 0.0, "states_at_fermi_level_per_eV_per_atom": 0.75, "unenhanced_sommerfeld_coefficient_mJ_per_K2_per_mol_of_atoms": 1.76, "density_g_per_cm3": 10.22, "volume_Å3_per_atom": 25.32, "magnetic_order": "antiferromagnetic", "kind_of_order_is_decided_in_this_method": true, "net_moment_μB_per_formula_unit": 0.0, "formation_energy_with_spin_orbit_eV_per_atom": -0.431, "band_gap_with_spin_orbit_eV": 0.0, "states_at_fermi_level_with_spin_orbit_per_eV_per_atom": 0.75, "dimensions_of_bonding": 3, "is_polar": false, "nearest_neighbours_Å": {"Gd–Ag": 3.2, "Gd–Hg": 3.2}, "neighbours": {"Gd": "4 Ag at 3.20 Å, 4 Hg at 3.20 Å and 6 Gd at 3.70 Å", "Ag": "8 Gd at 3.20 Å [cube]", "Hg": "8 Gd at 3.20 Å [cube]"}, "shortest_distances_of_other_pairs_Å": {"Ag–Hg": 3.7}, "lowest_mixture_of_other_formulas": [{"formula": "GdAg", "space_group": "Pm-3m", "share_of_atoms": 0.5, "formation_energy_eV_per_atom": -0.264, "structure_is_from": "the Materials Project"}, {"formula": "GdHg", "space_group": "Pm-3m", "share_of_atoms": 0.5, "formation_energy_eV_per_atom": -0.548, "structure_is_from": "the Materials Project"}], "energy_above_that_mixture_meV_per_atom": 12}, "notes_on_the_results": {"notes": ["The formation energy is relative to ferromagnetic hcp Gd, fcc Ag and solid Hg.", "In its magnetic order, a distortion strains the crystal by up to 0.7%, which is averaged out in the structure that is given."]}, "run_times": {"relaxation_and_ground_state": ["The learned potential PET-OMat, first guess at the structure, which DFT may not use (4 atoms): 12 s on 4 vCPUs (AMD EPYC).", "Our DFT code, r²SCAN single point, 10 runs (spin-polarised): from 3 s (4 atoms, 5×5×5 k-mesh) to 11 s (8 atoms, 256 k-points, light settings) on 4 vCPUs (AMD EPYC), summing to 70 s.", "Our DFT code, r²SCAN single point (8 atoms, 1,372 k-points, spin-polarised): 14 s on 16 vCPUs (AMD EPYC).", "Our DFT code, r²SCAN relaxation (4 atoms, 7×7×7 k-mesh, spin-polarised, 4 steps): 6 s on 4 vCPUs (AMD EPYC).", "Our DFT code, r²SCAN relaxation, 3 runs (spin-polarised, 4 steps): from 12 s (4 atoms, 13×13×13 k-mesh) to 56 s (8 atoms, 1,372 k-points) on 16 vCPUs (Intel Xeon), summing to 83 s.", "Our DFT code, r²SCAN single point with band energies (8 atoms, 1,372 k-points, bands at 123 k-points, spin-polarised): 53 s on 16 vCPUs (Intel Xeon).", "Our DFT code, r²SCAN single point with density of states (8 atoms, 108 k-points, 864-point k-mesh for the density of states, spin-polarised): 7 s on 16 vCPUs (AMD EPYC).", "Our DFT code, r²SCAN+SOC single point with density of states (8 atoms, 108 k-points, 864-point k-mesh for the density of states): 62 s on 16 vCPUs (Intel Xeon).", "Together these used 64 vCPU-minutes."]}}